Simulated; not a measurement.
{"material": "amorphous Al₀.₆Ge₀.₄O₁.₇ on Si", "family": "amorphous insulators on silicon, germanium and other cubic channels", "design": {"channel": "Si", "host": "Al", "guest": "Ge", "share": 0.4, "nitrogen": 0}, "what": "one cell of amorphous Al₀.₆Ge₀.₄O₁.₇", "formula": "Al26Ge17O73", "method": "Quenched from the melt with the learned potential PET-MAD, which also gave the vibrations, and relaxed with its cell in r²SCAN (our DFT code). The gap with vibrations is from one snapshot, so its difference from the gap at rest is noisy. A gap is at Γ. It passes over one filled level for every 20 anions, and up to as many empty ones that are spread over fewer than ten atoms. The optical permittivity is from r²SCAN in VASP.", "check_against_measurements": {"summary": "This method failed its check, against internal photoemission from one group on 12 channels and photoemission from seven groups on silicon. Between channels, a change in the insulator's conduction edge over the channel's valence edge was 0.68 eV off (root mean square), where 0.5 was allowed and predicting no change gives 0.70. A change of insulator was 0.69 eV off for electrons, against 0.64, and 0.87 for holes, against 0.92. Without silica, both were about twice as far off as predicting no change. Against internal photoemission, the conduction edges of insulators other than silica lay 0.5 eV too low on silicon, on average, and 0.5 eV too high on germanium. Barriers for holes were 0.7 eV too high on average, and Al₂O₃'s and HfO₂'s on silicon 0.9 to 2.3 eV too high. Nine of the alloy channels weren't compared, SiGe among them. The channel's gap, which the barrier for electrons subtracts, is unchecked, as are the density, the permittivity and the bonds.", "properties": {}}, "caveats": ["By our own rule, a cell is partly crystallised if its cations' strongest Bragg peak is over half a perfect crystal's. Glassy ones have 0.15 to 0.4 of it, and some lie between.", "The hybrid's gaps of these glasses can miss those of real films by about 2 eV either way. Silica's is 9.9 eV against a measured 8.9 (Afanas'ev and Stesmans, 2000)."], "quench_ps": 14.4, "partly_crystallised": false, "density_g_cm3": 3.296, "optical_permittivity_zz": 2.631, "gap_ev": {"r2scan": 3.756, "hse06": 4.919, "dielectric_dependent_pbe0": 7.03, "dielectric_dependent_pbe0_with_vibrations": 6.611}, "cations": {"Al": {"anions_around": 4.308, "median_bond_angstrom": 1.812}, "Ge": {"anions_around": 4.294, "median_bond_angstrom": 1.773}}, "largest_force_left_ev_angstrom": 0.051, "structure_from_learned_potential": {"lattice_angstrom": [[11.638, 0.0, 0.0], [0.0, 11.638, 0.0], [0.0, 0.0, 11.638]], "sites_fractional": [["Al", 0.8899, 0.4661, 0.6353], ["O", 0.4205, 0.3305, 0.7506], ["O", 0.7387, 0.9481, 0.1338], ["O", 0.5738, 0.5456, 0.7894], ["O", 0.3613, 0.1125, 0.6923], ["O", 0.6073, 0.1838, 0.7095], ["Al", 0.3479, 0.6831, 0.8905], ["Al", 0.5553, 0.5479, 0.1604], ["O", 0.4474, 0.5249, 0.6159], ["Ge", 0.7243, 0.8919, 0.7439], ["O", 0.2075, 0.6101, 0.2466], ["O", 0.4831, 0.418, 0.167], ["Ge", 0.4285, 0.0448, 0.9734], ["Ge", 0.0767, 0.0938, 0.0235], ["O", 0.9502, 0.0335, 0.9626], ["O", 0.9917, 0.2215, 0.0662], ["O", 0.4738, 0.2618, 0.2989], ["Ge", 0.0175, 0.7737, 0.2676], ["O", 0.1958, 0.1239, 0.9348], ["O", 0.8568, 0.8, 0.5271], ["Al", 0.7159, 0.0289, 0.9994], ["Al", 0.9024, 0.8863, 0.8993], ["O", 0.95, 0.2338, 0.8285], ["O", 0.0434, 0.8364, 0.8999], ["Al", 0.3673, 0.3462, 0.2377], ["Al", 0.4147, 0.8814, 0.7509], ["O", 0.8761, 0.3861, 0.2743], ["O", 0.3511, 0.9662, 0.8663], ["O", 0.8137, 0.794, 0.9872], ["O", 0.8009, 0.4334, 0.4999], ["O", 0.798, 0.664, 0.1534], ["O", 0.5179, 0.7587, 0.5739], ["O", 0.2689, 0.257, 0.172], ["O", 0.9406, 0.602, 0.65], ["Al", 0.0318, 0.2322, 0.7089], ["Ge", 0.6816, 0.5301, 0.4817], ["O", 0.4459, 0.1782, 0.9186], ["O", 0.1503, 0.2438, 0.4773], ["O", 0.6811, 0.6101, 0.6033], ["Al", 0.9947, 0.2924, 0.208], ["Al", 0.3342, 0.5978, 0.3231], ["O", 0.5613, 0.0552, 0.2979], ["Ge", 0.1342, 0.3833, 0.5285], ["O", 0.2871, 0.0594, 0.3244], ["O", 0.2732, 0.3955, 0.5843], ["O", 0.0892, 0.4075, 0.1964], ["Ge", 0.6998, 0.4581, 0.8384], ["Al", 0.8877, 0.187, 0.9508], ["O", 0.0265, 0.1745, 0.2945], ["O", 0.5669, 0.9967, 0.0197], ["Al", 0.5907, 0.9764, 0.1738], ["Al", 0.8367, 0.8213, 0.1405], ["Al", 0.533, 0.2491, 0.8212], ["Ge", 0.7708, 0.7805, 0.4123], ["O", 0.7624, 0.9719, 0.8698], ["Al", 0.5343, 0.1773, 0.4067], ["O", 0.8666, 0.8246, 0.3014], ["O", 0.323, 0.6533, 0.4615], ["Ge", 0.1329, 0.8304, 0.7859], ["Al", 0.077, 0.9788, 0.6105], ["Al", 0.3358, 0.255, 0.6374], ["O", 0.341, 0.4462, 0.3558], ["Al", 0.4143, 0.4253, 0.4967], ["O", 0.1869, 0.2264, 0.7239], ["O", 0.0093, 0.1121, 0.6155], ["O", 0.643, 0.8478, 0.3997], ["O", 0.6139, 0.3513, 0.8916], ["O", 0.017, 0.3693, 0.6302], ["O", 0.9905, 0.825, 0.1327], ["O", 0.1364, 0.8197, 0.3402], ["O", 0.7914, 0.4154, 0.7328], ["O", 0.4516, 0.6361, 0.2347], ["O", 0.6782, 0.48, 0.2242], ["O", 0.2317, 0.7289, 0.8086], ["O", 0.5089, 0.8603, 0.2166], ["O", 0.5592, 0.4642, 0.4206], ["Ge", 0.2489, 0.0988, 0.7935], ["O", 0.1103, 0.007, 0.465], ["Ge", 0.268, 0.1101, 0.188], ["Ge", 0.5939, 0.0562, 0.6391], ["Ge", 0.0978, 0.521, 0.288], ["O", 0.5317, 0.0518, 0.5015], ["O", 0.5496, 0.9495, 0.7399], ["O", 0.1564, 0.9838, 0.744], ["Ge", 0.375, 0.773, 0.5292], ["O", 0.7542, 0.6245, 0.38], ["O", 0.142, 0.0371, 0.1425], ["O", 0.7281, 0.9847, 0.6253], ["O", 0.8928, 0.212, 0.4674], ["O", 0.6714, 0.2675, 0.3702], ["O", 0.3501, 0.5341, 0.8678], ["O", 0.0868, 0.4894, 0.4368], ["O", 0.5881, 0.6625, 0.0647], ["O", 0.3713, 0.8787, 0.4152], ["Al", 0.5875, 0.3668, 0.2853], ["Al", 0.813, 0.3129, 0.3987], ["O", 0.0634, 0.8263, 0.6439], ["O", 0.3162, 0.8607, 0.6359], ["Ge", 0.4311, 0.4801, 0.7588], ["O", 0.4538, 0.7377, 0.7898], ["Al", 0.2223, 0.9382, 0.3789], ["O", 0.3755, 0.0371, 0.1111], ["Al", 0.5179, 0.9284, 0.3757], ["Al", 0.4671, 0.7473, 0.128], ["Ge", 0.0303, 0.1539, 0.4454], ["Al", 0.8191, 0.547, 0.2508], ["O", 0.7655, 0.5417, 0.9403], ["O", 0.9769, 0.6187, 0.2816], ["O", 0.8734, 0.842, 0.7521], ["O", 0.4412, 0.2722, 0.5188], ["Al", 0.9274, 0.7462, 0.6443], ["O", 0.3687, 0.7474, 0.021], ["O", 0.6757, 0.7531, 0.7716], ["Ge", 0.5702, 0.6763, 0.6938], ["Al", 0.7355, 0.6652, 0.0127], ["O", 0.7532, 0.1703, 0.006]]}, "structure_after_r2scan": {"lattice_angstrom": [[11.525, -0.092, 0.093], [-0.092, 11.467, -0.27], [0.093, -0.27, 11.841]], "sites_fractional": [["Al", 0.8868, 0.4663, 0.6319], ["O", 0.4202, 0.3331, 0.752], ["O", 0.7359, 0.9523, 0.1334], ["O", 0.5773, 0.5462, 0.7926], ["O", 0.3617, 0.1162, 0.6919], ["O", 0.6088, 0.1899, 0.705], ["Al", 0.3428, 0.6897, 0.8909], ["Al", 0.5556, 0.5394, 0.1592], ["O", 0.4515, 0.5332, 0.6256], ["Ge", 0.7212, 0.896, 0.7418], ["O", 0.2087, 0.6095, 0.2565], ["O", 0.4804, 0.4091, 0.1719], ["Ge", 0.4292, 0.0444, 0.9707], ["Ge", 0.0804, 0.0911, 0.0202], ["O", 0.9518, 0.0337, 0.9572], ["O", 0.998, 0.2194, 0.0703], ["O", 0.4697, 0.2577, 0.304], ["Ge", 0.0144, 0.7736, 0.2637], ["O", 0.1983, 0.1324, 0.9342], ["O", 0.8628, 0.8017, 0.5207], ["Al", 0.7183, 0.031, 0.0026], ["Al", 0.898, 0.884, 0.8944], ["O", 0.9529, 0.2412, 0.8348], ["O", 0.0393, 0.8331, 0.892], ["Al", 0.3634, 0.338, 0.2431], ["Al", 0.4151, 0.8799, 0.7496], ["O", 0.8776, 0.3794, 0.2744], ["O", 0.3494, 0.964, 0.8652], ["O", 0.813, 0.7937, 0.9883], ["O", 0.8027, 0.4349, 0.4966], ["O", 0.7971, 0.6639, 0.1527], ["O", 0.5214, 0.763, 0.5787], ["O", 0.2641, 0.2468, 0.1761], ["O", 0.9393, 0.6041, 0.6472], ["Al", 0.0299, 0.2387, 0.712], ["Ge", 0.6845, 0.5314, 0.4791], ["O", 0.4453, 0.1775, 0.9155], ["O", 0.1521, 0.2464, 0.4765], ["O", 0.6838, 0.6101, 0.6029], ["Al", 0.9993, 0.2848, 0.2141], ["Al", 0.3372, 0.5934, 0.3251], ["O", 0.5598, 0.0553, 0.2995], ["Ge", 0.1341, 0.3886, 0.5314], ["O", 0.2863, 0.0486, 0.3183], ["O", 0.2731, 0.4034, 0.5887], ["O", 0.0969, 0.4006, 0.2087], ["Ge", 0.701, 0.4563, 0.8356], ["Al", 0.8935, 0.1906, 0.9543], ["O", 0.031, 0.1654, 0.2955], ["O", 0.5676, 0.9993, 0.0186], ["Al", 0.5828, 0.98, 0.1701], ["Al", 0.8357, 0.826, 0.14], ["Al", 0.5303, 0.2496, 0.8189], ["Ge", 0.7715, 0.7846, 0.4113], ["O", 0.7601, 0.9715, 0.8714], ["Al", 0.5326, 0.1792, 0.4097], ["O", 0.8652, 0.8301, 0.3001], ["O", 0.333, 0.6462, 0.4653], ["Ge", 0.1318, 0.8327, 0.7798], ["Al", 0.0737, 0.9824, 0.6123], ["Al", 0.3346, 0.2591, 0.6383], ["O", 0.3381, 0.4426, 0.3604], ["Al", 0.4118, 0.4326, 0.5], ["O", 0.1868, 0.2321, 0.7244], ["O", 0.0051, 0.1162, 0.6169], ["O", 0.6397, 0.8436, 0.4007], ["O", 0.6137, 0.3519, 0.8931], ["O", 0.0165, 0.3725, 0.6323], ["O", 0.9911, 0.8216, 0.1319], ["O", 0.133, 0.8173, 0.3393], ["O", 0.7875, 0.4108, 0.7251], ["O", 0.4504, 0.632, 0.2317], ["O", 0.6785, 0.4754, 0.2228], ["O", 0.2313, 0.733, 0.8054], ["O", 0.5095, 0.8574, 0.2151], ["O", 0.5569, 0.4684, 0.4211], ["Ge", 0.2486, 0.1067, 0.7931], ["O", 0.1135, 0.0074, 0.4698], ["Ge", 0.2647, 0.0984, 0.1873], ["Ge", 0.5954, 0.0574, 0.6357], ["Ge", 0.0967, 0.5205, 0.2977], ["O", 0.534, 0.0531, 0.5005], ["O", 0.549, 0.9558, 0.7384], ["O", 0.1517, 0.9898, 0.7448], ["Ge", 0.3802, 0.7743, 0.5303], ["O", 0.7549, 0.6247, 0.3785], ["O", 0.1423, 0.0238, 0.1298], ["O", 0.7302, 0.9851, 0.6247], ["O", 0.8932, 0.2118, 0.4652], ["O", 0.6694, 0.2687, 0.3712], ["O", 0.3442, 0.5375, 0.8703], ["O", 0.0838, 0.493, 0.4439], ["O", 0.5873, 0.651, 0.0635], ["O", 0.3726, 0.8756, 0.4174], ["Al", 0.5849, 0.3642, 0.2873], ["Al", 0.8143, 0.3101, 0.3965], ["O", 0.0658, 0.8269, 0.639], ["O", 0.3163, 0.8618, 0.6367], ["Ge", 0.4321, 0.4843, 0.765], ["O", 0.451, 0.7369, 0.7885], ["Al", 0.2237, 0.9333, 0.3829], ["O", 0.3811, 0.0373, 0.109], ["Al", 0.5195, 0.9269, 0.3714], ["Al", 0.466, 0.7401, 0.1263], ["Ge", 0.0315, 0.1518, 0.445], ["Al", 0.8189, 0.5476, 0.2479], ["O", 0.7746, 0.5398, 0.9351], ["O", 0.9742, 0.6159, 0.2801], ["O", 0.8722, 0.8467, 0.7458], ["O", 0.4397, 0.277, 0.5207], ["Al", 0.9263, 0.7487, 0.6375], ["O", 0.3693, 0.7515, 0.022], ["O", 0.6719, 0.7564, 0.7684], ["Ge", 0.5673, 0.6721, 0.691], ["Al", 0.7374, 0.661, 0.0142], ["O", 0.7583, 0.1742, 0.0105]]}, "run_times": ["r²SCAN and HSE06 on the channel's crystal in our DFT code (8 atoms): 26 s on 16 vCPUs (Intel Xeon).", "melt, quench and vibrations of the glass with PET-MAD, 6 runs (116 atoms): 2,377 to 3,209 s each on 4 vCPUs (AMD EPYC).", "r²SCAN relaxation of the glass in our DFT code, 6 runs (116 atoms): 170 to 387 s each on 16 vCPUs (AMD EPYC, Intel Xeon).", "levels of the glass in our DFT code, once with HSE06 and twice with dielectric-dependent PBE0, 6 runs (116 atoms): 204 to 743 s each on 16 vCPUs (AMD EPYC, Intel Xeon).", "melt and quench of the insulator on the channel with PET-MAD, 10 runs (239 atoms): 960 to 1,611 s each on 16 vCPUs (AMD EPYC, Intel Xeon).", "r²SCAN relaxation of the stack in our DFT code, 10 runs (239 atoms): 114 to 438 s each on 16 vCPUs (AMD EPYC, Intel Xeon)."]}